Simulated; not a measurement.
{"step": "SiHCl3* → SiCl3* + H*", "covered_by": "PF3*, 5 in the cell, or 3.7 a nm²", "face": "Mo₃Si(110)", "about": "Part of a network of reactions for the thermal atomic layer deposition of Mo3Si on itself. The slab was cut from the crystal at rev-vdW-DF2's lattice (a = 4.891 Å), and is 6.7 Å thick, with its lowest 44% of atoms held and Si outermost. In rev-vdW-DF2 it had the lowest surface energy of 15 endings of 5 low-index faces that aren't polar, each in its smallest cell, at chemical potentials midway between those of the film's equilibria with its two neighbouring solids. In rev-vdW-DF2's tests of this slab with Cl, CO and an adatom, a finer k-mesh than the energies' moved an energy of adsorption by up to 0.008 eV (0.5%), a wider cell (where the site was the same) by 0.005 eV (0.3%), and more held layers by 0.05 eV (3.1%), where the percentages are of those energies' mean size.", "method": "Plane-wave PAW DFT in our DFT code. rev-vdW-DF2 made the structures and vibrations, from starts that learned potentials proposed, and r²SCAN+rVV10, optB88-vdW and RPBE are single points on those structures. optB88-vdW is close kin to rev-vdW-DF2, so their agreement shows little. RPBE has no dispersion, so it binds large fragments too weakly, to the slab and to each other. A star marks what is adsorbed. Energies are electronic, with no zero-point energy unless they say so. PET-MAD ran with D3 dispersion. The slab is Mo48Si24, with its lowest 32 atoms held, in a cell of 1.35 nm² by 25 Å, with a dipole correction. Its k-mesh is 2×2 shifted for structures and 3×3 shifted for energies, which are extrapolated from a Gaussian smearing of 0.2 eV. Each energy had a search for lower electronic states. rev-vdW-DF2's also tested for a magnet, and the other methods have spin only where it found one. In a bond or a structure the slab's atoms are marked (s) and the layer's (l), and z is from the slab's highest atom under the layer alone. Atoms count as bonded within 1.22 times the sum of their covalent radii plus 0.1 Å, and hollows of different stacking aren't told apart. Wavenumbers are with the slab held still, so by the reduced mass the stretch of a bond to one of its atoms is too low, by up to about half where that atom is much the lighter. The layer is held still too, so the stretch of a heavy atom's bond to one of its light atoms can be several times too low. The layer's copies are spectators, and whatever the equation names is added to them. Every structure has that same count, which stay whole on the slab but are arranged anew, and its energy is taken against the layer alone, as its own search arranged it, which needn't be the lowest way. What is added can squeeze the spectators into the rest of a small cell, which can cost more than on a wide face at this coverage. Only a metal atom that is added, bare or in a complex, may bond to spectators, and not if one of its ligands is their like. Any other bond to one counts as another species, and so as another step. Whether such a layer would form, or last at a process's temperature, isn't tested here. Each reactant and product is at its lowest found, in a cell of its own with the whole layer. But SiHCl3* was sought by landing the free molecule, so a lower form may lie behind a barrier. A path may pass through such a form, and the values still count from the given one.", "the_layer_alone_in_rev-vdW-DF2": {"copies_by_their_bonds": {"P to 1 Mo": 5}}, "search": "The learned potential PET-MAD began 18 scans and 40 guesses with the bonds half made, tried tops in 192 further arrangements of the spectators, and refined the lowest. DFT tried 3 of its lowest paths, and a lower one may exist. Moves between sites, of the spectators too, are taken to be faster than the step.", "known_errors": ["Against 15 barriers of small molecules on Ru, Rh, Ir and NiAl, derived from measurements (three are those of functionals that match molecular beams, one of them RPBE), the mean absolute error was 0.41 eV (46% of the mean size) in rev-vdW-DF2, 0.50 (55%) in r²SCAN+rVV10, 0.35 (39%) in optB88-vdW and 0.16 (18%) in RPBE. On average rev-vdW-DF2 put the 7 from the gas 0.56 eV (77%) too low, the 5 splittings on the surface 0.29 eV (31%) too low and the 3 recombinations 0.28 eV (22%) too high. In rev-vdW-DF2, 29 differences between them of over 0.2 eV (0.87 on average) were 58% off, and 86% had the right sign. So rev-vdW-DF2 missed our pass mark (0.2 eV and 25%, with differences under 50% off and 85% right in sign). RPBE met it. Trends between faces are barely tested. No measured case had a halogen, a precursor or a large ligand, or was on Mo or a silicide.", "That check is of clean faces. Among spectators only two values were checked, water's binding among O on Ru and CO's barrier to burning among O on Rh (with 0.44 of a layer, against the measured 0.5), and the mean absolute error was 0.18 eV (20% of the mean size) in rev-vdW-DF2, 0.33 (37%) in r²SCAN+rVV10, 0.18 (21%) in optB88-vdW and 0.27 (30%) in RPBE. These are too few for a pass.", "A lower arrangement may exist. A fragment that is no step's reactant has seldom had such a start.", "Of 161 random states and tops on covered faces, a search twice as long from another seed found one lower by over 0.1 eV for 29 (18%), by 1.12 eV at most, and only a higher one for 25. It found one for 1 of the 2 that had none.", "In 14 random cases with no spin in the narrower cells, VASP's r²SCAN+rVV10 gave the saddles' heights over their two ends within 0.008 eV of this program's on average (1.0% of their mean size), and 0.04 eV at worst."], "outcome": "The top is a saddle that was converged on DFT's forces, with a negative curvature along its mode. DFT relaxations from its two sides gave the structures before and after it. Those could stop at 0.05 eV/Å, so either may be a shelf and no true minimum.", "top_above_the_reactants_eV": {"covered": {"rev-vdW-DF2": 0.42, "r²SCAN+rVV10": 0.46, "optB88-vdW": 0.5, "RPBE": 0.85, "range": "0.43 eV, 77% of their mean size (0.08 eV without RPBE)"}, "clean": {"rev-vdW-DF2": -0.01, "r²SCAN+rVV10": -0.01, "optB88-vdW": 0.02, "RPBE": 0.09}}, "top_above_the_free_molecule_eV": {"covered": {"rev-vdW-DF2": -0.13, "r²SCAN+rVV10": -0.15, "optB88-vdW": -0.23, "RPBE": 1.39, "range": "1.62 eV, 341% of their mean size (0.10 eV without RPBE)", "signs": "differ, but only by RPBE's"}, "clean": {"rev-vdW-DF2": -0.49, "r²SCAN+rVV10": -0.53, "optB88-vdW": -0.54, "RPBE": 0.29}}, "rise_of_the_top_from_the_clean_face_eV": {"rev-vdW-DF2": 0.37, "r²SCAN+rVV10": 0.37, "optB88-vdW": 0.31, "RPBE": 1.09, "range": "0.78 eV, 146% of their mean size (0.06 eV without RPBE)", "signs": "agree"}, "rates": {"about": "By transition-state theory, at kT/h over the highest in free energy of the top and the two sides, with no tunnelling, diffusion or count of equivalent paths. Where two fragments meet, a constant is per site, and is to be multiplied by both coverages. The adsorbate's atoms vibrate harmonically on a rigid slab, with imaginary modes and those under 50 cm⁻¹ raised to that, which understates the entropy of what is loosely bound. They leave out the layer's own vibrations and the entropy of its arrangements. The products apart have no energy here, so no rise to them is counted.", "°C": [200, 300, 400], "forward": {"rev-vdW-DF2_zero_point_change_to_the_top_eV": -0.05, "rev-vdW-DF2_prefactor_over_the_top_at_300_°C_per_s": "4.5e+11", "log10_rate_constant_per_s": {"rev-vdW-DF2": [7.7, 8.4, 8.9], "r²SCAN+rVV10": [7.2, 8.0, 8.6], "optB88-vdW": [6.8, 7.7, 8.3], "RPBE": [3.1, 4.6, 5.7], "range": [4.6, 3.8, 3.2], "range_without_RPBE": [0.9, 0.7, 0.6]}}, "from_the_gas": {"about": "Of an ideal gas that is trapped at every collision, and then either leaves or takes this step, on 15 sites a nm². It assumes a free way to where the path begins, which may be a ready hole in the layer, so the real chance may be orders of magnitude lower.", "collisions_per_site_and_s_at_10_Pa": [6900.0, 6300.0, 5800.0], "log10_chance_per_collision_if_the_way_in_is_free": {"rev-vdW-DF2": [-3.2, -3.3, -3.4], "r²SCAN+rVV10": [-2.9, -3.1, -3.2], "optB88-vdW": [-2.1, -2.4, -2.6], "RPBE": [-19.3, -16.6, -14.7], "range": [17.2, 14.2, 12.1], "range_without_RPBE": [1.1, 0.9, 0.8]}}}, "in_rev-vdW-DF2": {"apart": {"SiHCl3*": "no bond to the slab", "H*": "H to 1 Mo"}, "along_the_path": {"before": {"eV_against_the_top_on_the_structures_mesh": -0.42, "parting_Si2–H3_Å": 1.49, "bonded": "no bond to the slab"}, "top": {"eV_against_the_top_on_the_structures_mesh": 0.0, "parting_Si2–H3_Å": 1.65, "bonded": "Si to 1 Mo; H to 1 Mo"}, "after": {"eV_against_the_top_on_the_structures_mesh": -0.25, "parting_Si2–H3_Å": 2.13, "bonded": "Si to 1 Mo; H to 1 Mo"}}, "at_the_top": {"bonds_to_the_slab_Å": {"Si2–Mo(s)": [2.98], "H3–Mo(s)": [1.86]}, "own_bonds_Å": {"Cl1–Si2": 2.07, "Si2–H3": 1.65, "Si2–Cl4": 2.05, "Si2–Cl5": 2.08}, "bader_charge_e": -0.13, "bader_charges_e": {"Cl1": -0.72, "Si2": 2.54, "H3": -0.56, "Cl4": -0.68, "Cl5": -0.72}, "work_function_eV": {"the_layer_alone": 5.36, "with_it": 5.36}, "wavenumbers_cm-1": "131i 41 63 74 107 114 173 194 200 383 427 517 532 1042 1457", "to_the_nearest_spectators_Å": ["Cl4–F(l) 2.95", "Cl4–F(l) 2.97", "Cl5–F(l) 3.21"], "structure_Å": "Cl1 0.00 0.00 2.52; Si2 0.65 -1.96 2.36; H3 -0.19 -3.08 1.48; Cl4 0.11 -2.76 4.17; Cl5 2.72 -1.89 2.51; Mo(s) -0.06 -2.93 -0.37; F(l) -0.04 -5.43 2.92; F(l) -2.42 -3.70 2.93; F(l) 2.86 -5.08 2.85"}}, "notes": ["SiHCl3* is bound differently on the clean face (H to 1 Mo), so the two faces' values are of unlike states.", "On the clean face, the saddle's mode hardly changes the reacting Si–H distance, so it's mainly another motion, such as a turn, a slide or an approach to the slab.", "In RPBE the reactant lies above the free molecule at this structure, so barriers and rates from that state mean little there."], "doubts": ["The barrier to getting through the layer from the gas has no estimate here, and may be what limits this step."], "run_times": ["a search for a fragment's layers with the learned potential PET-MAD (120 atoms): 2,661 s on 16 vCPUs (AMD EPYC).", "anneals by molecular dynamics, and relaxations with a learned potential, and not DFT (92 atoms): 115 s on one shared H100.", "relaxations with a learned potential, and not DFT (92 atoms): 2 s on one shared H100.", "rev-vdW-DF2 relaxation of a slab in our DFT code, 5 runs (92 atoms): 102 to 126 s each on 16 vCPUs (AMD EPYC, Intel Xeon).", "rev-vdW-DF2 single point on a slab in our DFT code, with a search for lower electronic states, 4 runs (92 to 97 atoms): 53 to 733 s each on 16 vCPUs (AMD EPYC, Intel Xeon).", "a search for a fragment's poses with the learned potential PET-MAD (77 atoms): 608 s on 16 vCPUs (AMD EPYC).", "a search for a step's saddles with the learned potential PET-MAD, 2 runs (77 to 97 atoms): 892 to 2,554 s each on 16 vCPUs (AMD EPYC, Intel Xeon).", "a search for a fragment's poses among spectators with the learned potential PET-MAD (97 atoms): 442 s on 16 vCPUs (AMD EPYC).", "rev-vdW-DF2 search for a saddle and its ends in our DFT code, with the learned potential PET-MAD choosing the steps (97 atoms): 1,959 s on 16 vCPUs (Intel Xeon).", "r²SCAN+rVV10 single point on a slab in our DFT code, with a search for lower electronic states, 2 runs (92 to 97 atoms): 255 to 291 s each on 16 vCPUs (AMD EPYC, Intel Xeon).", "optB88-vdW single point on a slab in our DFT code, with a search for lower electronic states, 2 runs (92 to 97 atoms): 127 to 302 s each on 16 vCPUs (Intel Xeon).", "RPBE single point on a slab in our DFT code, with a search for lower electronic states, 2 runs (92 to 97 atoms): 54 to 56 s each on 16 vCPUs (AMD EPYC).", "rev-vdW-DF2 force constants of an adsorbate by finite differences in our DFT code (97 atoms): 1,806 s on 16 vCPUs (Intel Xeon)."]}